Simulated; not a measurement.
{"formula": "C15H20O4S", "space_group": "P-1", "property": "effective masses", "method": {"name": "r²SCAN+rVV10 without spin–orbit coupling or phonons, as the bare bands' conductivity masses, averaged over each edge's carriers at 300 K", "program": "The DFT code and BoltzTraP2 26.3.1"}, "notes": ["A carrier's mass is the harmonic mean over directions.", "The distance to the next band is the least at one k-point, among the states within 0.1 eV of the edge.", "A density-of-states mass gives the effective density of states at 300 K, and can lie under the conductivity mass where a band isn't parabolic.", "Values are capped at 50 mₑ. A heavier mass is only rough, and the interpolation's noise can make it far too light.", "Coordinates of k are in the reciprocal axes of the conventional cell.", "The remaining notes are on the crystal's structure and ground state.", "In a crystal of molecules, the gap in r²SCAN+rVV10 was typically 35 to 45% narrower than by G₀W₀ in our tests."], "structure": {"cell": {"a": 7.485, "b": 9.544, "c": 10.82, "alpha": 115.47, "beta": 99.47, "gamma": 91.57}, "sites": [["C", "2i", 0.0101, 0.1994, 0.3161], ["C", "2i", 0.0383, 0.7459, 0.8965], ["C", "2i", 0.1279, 0.806, 0.8055], ["C", "2i", 0.1972, 0.7081, 0.9798], ["C", "2i", 0.2093, 0.8993, 0.3837], ["C", "2i", 0.2261, 0.5276, 0.66], ["C", "2i", 0.2471, 0.7474, 0.3535], ["C", "2i", 0.2616, 0.0186, 0.5187], ["C", "2i", 0.2849, 0.701, 0.7675], ["C", "2i", 0.2901, 0.4735, 0.7736], ["C", "2i", 0.3352, 0.7131, 0.459], ["C", "2i", 0.3392, 0.645, 0.8873], ["C", "2i", 0.3482, 0.9859, 0.6255], ["C", "2i", 0.3828, 0.8327, 0.5941], ["C", "2i", 0.47, 0.317, 0.0253], ["H", "2i", 0.0328, 0.1603, 0.0369], ["H", "2i", 0.0494, 0.8572, 0.6295], ["H", "2i", 0.0651, 0.3181, 0.3901], ["H", "2i", 0.0799, 0.5046, 0.6205], ["H", "2i", 0.1231, 0.1372, 0.275], ["H", "2i", 0.1387, 0.9245, 0.3011], ["H", "2i", 0.1516, 0.6238, 0.0148], ["H", "2i", 0.1909, 0.3651, 0.2304], ["H", "2i", 0.1858, 0.4057, 0.7912], ["H", "2i", 0.206, 0.6543, 0.2489], ["H", "2i", 0.2337, 0.1372, 0.541], ["H", "2i", 0.259, 0.8147, 0.0723], ["H", "2i", 0.2826, 0.9815, 0.9701], ["H", "2i", 0.2981, 0.4846, 0.5733], ["H", "2i", 0.3672, 0.5957, 0.4365], ["H", "2i", 0.386, 0.0759, 0.7318], ["H", "2i", 0.3667, 0.3675, 0.087], ["H", "2i", 0.4103, 0.4105, 0.7565], ["H", "2i", 0.4324, 0.1914, 0.9663], ["H", "2i", 0.4673, 0.3658, 0.9504], ["O", "2i", 0.0838, 0.3925, 0.185], ["O", "2i", 0.1957, 0.966, 0.887], ["O", "2i", 0.4122, 0.342, 0.3278], ["O", "2i", 0.4368, 0.0748, 0.1511], ["S", "2i", 0.4748, 0.7837, 0.7292]], "relaxed_in": "r²SCAN+rVV10", "starting_structure": "a measured one from the Crystallography Open Database"}, "values": {"electron_mass_mₑ": 12, "electron_masses_by_direction_mₑ": {"at 2° from a": 5.5, "at 14° from [01−1]": 20, "at 11° from [011]": 44}, "electron_density_of_states_mass_mₑ": 6.7, "effective_density_of_conduction_states_at_300_K_per_cm3": 4.4e+20, "conduction_bottom_at": "zone-boundary point k = (0.5, −0.5, 0)", "distance_to_the_next_conduction_band_eV": 0.14, "hole_mass_mₑ": 21, "hole_masses_by_direction_mₑ": {"at 10° from a": 8.5, "at 22° from the normal to the ac plane": "over 50", "at 12° from [01−1]": "over 50"}, "hole_density_of_states_mass_mₑ": 11, "effective_density_of_valence_states_at_300_K_per_cm3": 9.1e+20, "valence_top_at": "zone-boundary point k = (0, 0, 0.5)", "distance_to_the_next_valence_band_eV": 0.24}, "ground_state": {"method": "r²SCAN+rVV10", "program": "dft", "energy_above_hull_meV_per_atom": 180, "magnetic_order": "none"}, "notes_on_the_results": {"notes": ["Holes, whose edge lies at the zone-boundary point k = (0, 0, 0.5): 8.51 mₑ at 10° from a, 53 at 22° from the normal to the ac plane and 150 at 12° from [01−1], with a harmonic mean of 20.9. Their density-of-states mass, with all bands and valleys, is 11.0 mₑ. At the edge's own wavevector, the next band lies 0.30 eV lower. Among the states within 0.1 eV of the edge, that vertical distance falls to about 0.24 eV.", "The remaining notes are on the crystal's structure and ground state.", "Its volume ends 6% smaller than in the measured structure from which it began. The calculation leaves out thermal and zero-point expansion."], "on_the_method": {"known_error": "We have no test on crystals of molecules or on bands as narrow as its electrons' and holes', whose masses depend strongly on the functional, and whose real carriers often hop as small polarons."}}, "run_times": {"this_property": ["r²SCAN+rVV10 single point with band energies, 4 runs (80 atoms, 18 k-points): from 28 s (bands at 50 k-points) to 2.3 min (bands at 320 k-points) on 16 vCPUs (Intel Xeon), summing to 5.5 min.", "BoltzTraP2, band interpolation and Boltzmann transport (80 atoms, 4 bands, 183 irreducible k-points): 3 s on 4 vCPUs (AMD EPYC).", "Together these used 87 vCPU-minutes."]}}